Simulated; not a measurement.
{"formula": "Hg3CdS4", "space_group": "I-42m", "property": "point defect", "of": {"defect": "Li on Hg's site", "site": ["Hg", "4d", 0, 0.5, 0.25]}, "method": {"name": "r²SCAN+rVV10 supercell at one k-point, searched from several starting structures in PBEsol, corrected for its size, and set against HSE06's band edges", "program": "VASP 6.6.1, with our DFT code for the band edges and the permittivity, and pydefect 0.10.1 for the correction", "known_error": "Twenty-four acceptors' levels were 0.26 eV from measured ones on average, and mostly too deep; formation energies were 0.5 eV off for Schottky and Frenkel pairs, nearly all in halides, and a like calculation of neutral oxygen vacancies was 0.8 eV off."}, "notes": ["The remaining notes are on the crystal's structure and ground state.", "The ground state's two gaps alone don't show whether spin–orbit coupling has inverted the bands."], "caution": "Some of these results are doubtful; see the notes after them.", "values": {"host_band_gap_eV": 0.82, "stable_charges": [1, -1], "transition_levels": [{"charges": "+1/-1", "above_valence_band_eV": 0.19, "below_conduction_band_eV": 0.63}], "formation_energy_with_fermi_level_at_valence_band_top_eV": {"+1": 0.45, "-1": 0.83}, "formation_energy_with_fermi_level_in_mid_gap_eV": 0.42, "growth_for_these_energies": {"favours_the_defect": "most", "chemical_potentials_from_elements_at_0_K_eV": {"Li": -2.27, "Hg": -0.48}, "in_equilibrium_with": ["the phases into which the crystal would decompose, in its place", "elemental S", "solid CdS from the Materials Project", "solid Li₂S from the Materials Project"]}}, "structure": {"cell": {"a": 5.883, "c": 11.767}, "sites": [["Hg", "2a", 0, 0, 0], ["Hg", "4d", 0, 0.5, 0.25], ["Cd", "2b", 0, 0, 0.5], ["S", "8i", 0.2484, 0.2484, 0.3758]], "relaxed_in": "r²SCAN+rVV10", "starting_structure": "a calculated one from the Alexandria database"}, "ground_state": {"method": "r²SCAN+rVV10", "program": "our DFT code", "energy_above_hull_meV_per_atom": 35, "magnetic_order": "none"}, "notes_on_the_results": {"notes": ["Charges from +1 to −1 were calculated, in a supercell of 48 atoms whose images lie 11.0 Å apart. There, at one mean-value k-point, away from Γ, VASP relaxed nine defect structures with PBEsol, and then, with r²SCAN+rVV10, the best at each charge that the defect held. A relaxation stops, often at its first step in the second functional, once it is predicted to gain under 4 meV more in the first or 8 meV in the second, and that gain is counted. One that runs out of steps may have up to 50 meV left. The size correction (after Kumagai and Oba) uses a static permittivity of 18.3 to 18.4 by axis, from our DFT code's perturbation theory with r²SCAN. That functional gives this crystal a direct gap of only 0.24 eV, so the permittivity is a rough one, from a coarse k-mesh that avoids the points of high symmetry. Of two sites it is on the one that is lowest at a charge of −1, by 0.01 eV in PBEsol. Its other charges were started only there, and on another site its levels may differ.", "Aligned by the mean electrostatic potential, HSE06's valence-band top lies 0.33 eV below r²SCAN+rVV10's, and its conduction-band bottom 0.30 eV above r²SCAN+rVV10's, whose gap is 0.19 eV with the supercell's settings. These values leave out spin–orbit coupling, which narrows the ground state's gap by 0.05 eV. Unless it is said below, a deep level stays put while those edges move, so its depth changes by that edge's shift.", "The level (+1/−1) takes more than one electron at once (negative U), and there the charge 0 lies 0.17 eV higher by a hydrogen-like estimate.", "At a charge of −1, it has 4 S at 2.44 Å, where Hg had 4 S at 2.55 Å. At a charge of +1, it has 4 S at 2.32 to 2.42 Å, where Hg had 4 S at 2.55 Å, and lies 0.4 Å off the site, and 2 S atoms have moved 1.0 to 1.1 Å off their sites.", "These energies put the crystal 35 meV per atom above its competing phases of other formulas, so it is taken as level with them, which narrows the chemical potentials' range or fixes them.", "Places off the site weren't searched at a charge of −1, and so small an ion may lie lower at one. This Li has no valence electron left to give once the defect's charge is −1, so at +1 the further holes are on the host's atoms, some of which may have formed a new bond. Only the nearest neighbours are listed, so longer bonds may be left out.", "The remaining notes are on the crystal's structure and ground state.", "In r²SCAN+rVV10, a gap as narrow as this crystal's is often half the real one, or less."]}, "run_times": {"this_property": ["Our DFT code, r²SCAN single point, 2 runs (8 atoms): 7 s (200 k-points) and 10 s (75 k-points) on 4 vCPUs.", "Our DFT code, r²SCAN single point with band energies, 3 runs (8 atoms): from 7 s (147 k-points, bands at 3 k-points) to 22 s (147 k-points, bands at 70 k-points) on 4 vCPUs, summing to 37 s.", "Our DFT code, HSE06 single point (8 atoms, 75 k-points): 35 s on 16 vCPUs (AMD EPYC).", "Our DFT code, HSE06 single point with band energies (8 atoms, 75 k-points, bands at 3 k-points): 58 s on 16 vCPUs (AMD EPYC).", "Our DFT code, r²SCAN DFPT permittivity and Born charges with their ground state (8 atoms, 75 k-points): 9.1 min on 4 vCPUs (AMD EPYC).", "Our DFT code, r²SCAN DFPT Γ-point phonons with their ground state (8 atoms, 75 k-points): 7.1 min on 16 vCPUs (AMD EPYC).", "pydefect, finite-size charge corrections, 8 runs: 2 to 3 s each on 4 vCPUs, summing to 17 s.", "Its runs, timed or not, include those on the perfect crystal, and any on an element, but not those behind its hull of competing phases."]}}